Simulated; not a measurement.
{"material": "amorphous Hf₈₃Ta₁₇ oxide", "family": "amorphous high-κ oxides", "design": {"base": "Hf", "second": "Ta", "second_percent": 17, "third": null, "third_percent": 0, "fourth": null, "fourth_percent": 0, "nitrogen": 0}, "nominal_atomic_percent": {"Hf": 26.9, "O": 67.59, "Ta": 5.51}, "method": "One cell of this glass, which learned potentials quenched from the melt and DFT then relaxed. One cell's values scatter about the glass's. Springs kept the hot anions from pairing. So fast a quench leaves more disorder than a real glass has, and the composition may really crystallise or unmix. VASP then calculated the cells in r²SCAN+rVV10 at one k-point, without spin. A cell counts as relaxed if no force is over 0.15 eV/Å. A learned potential proposes how the ions follow a strain or a field, and directions in which it slides are pinned. That can leave one cell's modulus a fifth too high. The moduli are Voigt's averages, an upper bound. Neighbours are counted within 1.32 times the cation's usual distance to its three nearest anions, and their means are over the cations. The mean bond length averages each kind of bond's median. The formation energy is from the elements' crystals and molecules, whose runs had their own cutoff and k-meshes, with no correction. The electrons' responses are plain r²SCAN's. The spectrum is of independent electrons on a finer mesh, with the empty bands raised by HSE06's shift. Tauc's line is fitted where α is 30,000 to 200,000 per cm, and no gap is given where it ends well below the cells' lowest transitions. The index is at 633 nm, from ε∞ in a finite field, with that spectrum's dispersion.", "check_against_measurements": {"summary": "Against measurements on dense films and bulk glasses of oxides and oxynitrides, this method's mean error, and its root-mean-square error in a change, were: density 1% low and 5% (45 cases); Young's modulus 18% low and 21% (29 cases); index 1% high and 3% (34 cases); dielectric constant κ 3% low and 37% (76 cases); Tauc gap 13% low and 23% (31 cases, and 1 with no value). Over amorphous materials of all sorts, they were 1% high and 2% for 50 bond lengths, and 1% high and 13% for 53 coordination numbers. No formation energy or thermal conductivity was compared.", "properties": {"density": {"bar": "met", "least_change_taken_as_resolved": "12%"}, "Young's modulus": {"bar": "missed, with an error in a change of 21% (23% among films), against a bar of 11% and 64% for predicting no change", "least_change_taken_as_resolved": "26%"}, "refractive index": {"bar": "missed, with an error in a change of 4.1% among films, against a bar of 3.5% and 19% for predicting no change", "least_change_taken_as_resolved": "7%"}, "dielectric constant κ": {"bar": "missed, with an error in a change of 37% (45% among films), against a bar of 15% and 90% for predicting no change", "least_change_taken_as_resolved": "57%"}, "Tauc gap": {"bar": "missed, with an error in a change of 23%, against a bar of 9% and 39% for predicting no change", "least_change_taken_as_resolved": "26%"}, "mean bond length": {"bar": "missed, with an error in a change of 2.7% among films, against a bar of 2% and 22% for predicting no change", "least_change_taken_as_resolved": "4%"}, "mean coordination number": {"bar": "missed, with an error in a change of 13% (15% among films), against a bar of 10% and 69% for predicting no change", "least_change_taken_as_resolved": "17%"}}}, "atoms_in_the_cell": {"Hf": 27, "O": 69, "Ta": 6}, "density_g_per_cm3": 8.977, "youngs_modulus_gpa": 110.785, "mean_coordination": 6.091, "mean_bond_length_angstrom": 2.078, "formation_energy_ev_per_atom": -3.554, "static_dielectric_constant": 18.074, "refractive_index": 2.084, "tauc_gap_ev": 5.109, "bulk_modulus_gpa": 94.489, "shear_modulus_gpa": 42.46, "electronic_dielectric_constant": 4.207, "hse06_gap_between_levels_at_gamma_ev": 4.938, "failures": [], "structure_from_the_learned_potential": {"cubic_cell_side_angstrom": 10.919, "positions_angstrom": {"Hf": [[1.227, 4.204, 5.873], [10.703, 6.089, 3.373], [5.28, 2.942, 8.651], [3.301, 1.526, 5.648], [6.564, 0.539, 7.198], [0.535, 0.613, 7.254], [1.329, 3.581, 1.584], [5.269, 9.776, 1.424], [9.362, 2.829, 2.634], [4.832, 6.014, 6.644], [9.53, 4.782, 10.781], [6.734, 6.955, 0.227], [6.509, 1.52, 3.675], [6.138, 8.377, 7.844], [6.958, 5.383, 3.308], [9.284, 1.935, 9.48], [8.205, 6.273, 6.068], [1.46, 3.317, 8.989], [4.05, 3.874, 3.186], [3.329, 6.975, 2.098], [3.844, 1.743, 0.716], [9.364, 9.477, 5.845], [8.188, 8.772, 2.932], [10.881, 7.96, 8.357], [6.601, 3.36, 0.822], [3.511, 0.032, 8.87], [8.373, 9.844, 10.236]], "O": [[5.715, 2.08, 10.432], [0.085, 4.111, 3.26], [8.242, 8.092, 4.806], [6.25, 5.144, 10.796], [2.551, 5.073, 2.299], [7.56, 9.681, 6.922], [6.995, 2.525, 7.642], [9.506, 7.56, 7.016], [6.407, 5.473, 5.227], [10.356, 9.858, 7.754], [5.007, 10.907, 5.502], [7.749, 0.404, 9.125], [4.526, 4.51, 7.849], [7.506, 1.067, 5.486], [8.138, 3.044, 4.285], [8.849, 5.75, 4.111], [4.434, 7.443, 7.935], [9.956, 7.791, 2.232], [1.512, 7.803, 7.267], [6.129, 3.571, 2.912], [3.326, 2.013, 9.47], [8.279, 4.475, 1.744], [1.704, 7.234, 3.403], [7.359, 9.551, 1.01], [5.257, 10.175, 8.288], [2.44, 10.856, 7.173], [4.847, 2.294, 4.503], [6.403, 9.878, 3.394], [1.849, 7.584, 0.739], [8.622, 4.509, 6.838], [1.524, 4.77, 7.699], [6.835, 6.523, 7.492], [8.103, 3.347, 10.262], [0.024, 6.481, 9.757], [10.299, 8.953, 10.317], [9.337, 10.175, 3.698], [0.405, 6.019, 5.306], [1.821, 10.05, 9.758], [10.775, 1.436, 2.99], [10.515, 0.316, 5.517], [10.374, 3.726, 9.216], [7.721, 1.79, 1.989], [5.119, 0.838, 2.126], [10.467, 3.116, 5.649], [7.116, 7.108, 2.25], [2.069, 0.441, 4.418], [0.01, 5.604, 1.271], [4.555, 3.559, 1.126], [3.107, 6.133, 5.597], [10.336, 3.075, 0.837], [9.471, 1.603, 7.498], [3.112, 8.913, 5.237], [0.296, 8.872, 4.938], [8.739, 6.652, 0.02], [1.732, 2.322, 6.937], [1.716, 1.406, 0.585], [1.936, 4.066, 10.704], [4.624, 1.534, 7.391], [0.709, 10.069, 1.816], [5.632, 8.026, 5.678], [7.115, 8.359, 9.609], [4.898, 7.828, 0.723], [2.788, 3.453, 4.898], [2.79, 2.46, 2.414], [0.44, 1.344, 9.218], [4.051, 8.89, 2.841], [4.85, 5.858, 2.995], [9.678, 0.44, 10.9], [4.179, 10.665, 10.904]], "Ta": [[4.86, 9.283, 4.615], [0.423, 10.747, 3.699], [0.696, 10.9, 0.07], [8.708, 2.8, 6.147], [1.807, 7.579, 5.393], [0.036, 7.422, 0.543]]}}, "structure_relaxed_by_dft": {"cubic_cell_side_angstrom": 10.904, "positions_angstrom": {"Hf": [[1.22, 4.194, 5.853], [10.691, 6.092, 3.369], [5.272, 2.951, 8.65], [3.298, 1.529, 5.654], [6.561, 0.543, 7.195], [0.523, 0.617, 7.252], [1.317, 3.565, 1.589], [5.255, 9.768, 1.425], [9.349, 2.837, 2.658], [4.833, 5.999, 6.617], [9.525, 4.779, 10.762], [6.728, 6.956, 0.225], [6.489, 1.523, 3.675], [6.126, 8.365, 7.821], [6.954, 5.362, 3.3], [9.278, 1.939, 9.49], [8.209, 6.259, 6.059], [1.469, 3.324, 8.968], [4.042, 3.879, 3.188], [3.323, 6.961, 2.078], [3.834, 1.745, 0.716], [9.353, 9.458, 5.838], [8.168, 8.763, 2.928], [10.879, 7.945, 8.35], [6.596, 3.34, 0.824], [3.518, 0.041, 8.857], [8.361, 9.829, 10.213]], "O": [[5.703, 2.062, 10.422], [0.088, 4.108, 3.264], [8.229, 8.076, 4.798], [6.244, 5.138, 10.802], [2.54, 5.066, 2.296], [7.549, 9.667, 6.907], [6.985, 2.534, 7.62], [9.505, 7.546, 7.008], [6.402, 5.462, 5.221], [10.35, 9.84, 7.748], [5.003, 0.012, 5.481], [7.746, 0.412, 9.105], [4.501, 4.489, 7.81], [7.508, 1.06, 5.476], [8.093, 3.064, 4.286], [8.842, 5.735, 4.106], [4.424, 7.42, 7.914], [9.941, 7.779, 2.239], [1.528, 7.8, 7.263], [6.116, 3.554, 2.905], [3.314, 2.029, 9.452], [8.27, 4.46, 1.751], [1.711, 7.224, 3.396], [7.341, 9.522, 1.001], [5.259, 10.162, 8.275], [2.444, 10.871, 7.163], [4.854, 2.322, 4.526], [6.394, 9.862, 3.383], [1.85, 7.557, 0.72], [8.629, 4.506, 6.847], [1.511, 4.785, 7.679], [6.833, 6.516, 7.477], [8.086, 3.35, 10.247], [0.002, 6.459, 9.741], [10.284, 8.937, 10.302], [9.33, 10.162, 3.689], [0.396, 6.019, 5.303], [1.814, 10.029, 9.728], [10.764, 1.434, 2.976], [10.499, 0.316, 5.511], [10.365, 3.721, 9.206], [7.717, 1.784, 1.995], [5.109, 0.842, 2.136], [10.44, 3.102, 5.615], [7.122, 7.091, 2.244], [2.073, 0.445, 4.415], [0.004, 5.588, 1.278], [4.55, 3.557, 1.124], [3.102, 6.106, 5.563], [10.304, 3.061, 0.837], [9.469, 1.607, 7.499], [3.104, 8.913, 5.242], [0.301, 8.858, 4.915], [8.734, 6.655, 0.042], [1.708, 2.332, 6.922], [1.717, 1.398, 0.587], [1.925, 4.056, 10.697], [4.623, 1.525, 7.403], [0.718, 10.043, 1.813], [5.618, 8.011, 5.662], [7.117, 8.345, 9.585], [4.896, 7.822, 0.726], [2.777, 3.434, 4.888], [2.792, 2.453, 2.414], [0.441, 1.347, 9.221], [4.034, 8.878, 2.834], [4.852, 5.853, 2.986], [9.662, 0.427, 10.892], [4.176, 10.656, 10.883]], "Ta": [[4.842, 9.282, 4.606], [0.426, 10.721, 3.694], [0.693, 10.88, 0.06], [8.686, 2.793, 6.147], [1.809, 7.561, 5.391], [0.025, 7.407, 0.546]]}}, "run_times": ["melt and quench on the learned potential PET-MAD-S 1.6, 4 runs (102 atoms): 4,979 to 10,414 s each on 4 vCPUs (AMD EPYC).", "r²SCAN+rVV10 relaxation in VASP, 6 runs (98 to 102 atoms): 305 to 1,358 s each on 16 vCPUs (AMD EPYC, Intel Xeon).", "r²SCAN response to a field in VASP, 4 runs (98 to 102 atoms): 807 to 1,181 s each on 16 vCPUs (Intel Xeon).", "r²SCAN+rVV10 force constants in VASP, 4 runs (98 to 102 atoms): 514 to 886 s each on 16 vCPUs (AMD EPYC, Intel Xeon).", "r²SCAN+rVV10 elastic constants in VASP, 6 runs (98 to 102 atoms): 824 to 1,423 s each on 16 vCPUs (AMD EPYC, Intel Xeon).", "HSE06 levels in VASP, 4 runs (98 to 102 atoms): 230 to 293 s each on 16 vCPUs (AMD EPYC, Intel Xeon).", "r²SCAN optical spectrum in VASP, 4 runs (98 to 102 atoms): 495 to 1,131 s each on 16 vCPUs (AMD EPYC, Intel Xeon).", "melt and quench on the learned potential PET-MAD-S 1.6 (with VASP's single points, to correct its pressure), 2 runs (98 to 99 atoms): 6,592 to 7,093 s each on 4 vCPUs (AMD EPYC)."]}